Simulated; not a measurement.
{"material": "amorphous Al₄₅La₃₂Hf₂₃ oxide", "nominal_atomic_percent": {"Al": 17.21, "Hf": 8.8, "La": 12.24, "O": 61.76}, "how_its_cells_were_made": "The learned potential PET-MAD-S 1.6 cooled 6 melts of about 102 atoms (starting temperature 4100 to 4500 K) at 90 to 98 K/ps, with its pressure corrected to DFT's, to 45% of their starting temperature, and then to 300 K in a few ps. VASP, in r²SCAN+rVV10 without spin, then relaxed each glass's atoms and volume at 0 K. Springs kept the hot anions from pairing. So fast a quench leaves more disorder than a real glass has, and the composition may really crystallise or unmix.", "cell": "Number 1 of 6. One cell's values scatter about the glass's.", "atoms_in_the_cell": {"Al": 18, "Hf": 9, "La": 12, "O": 63}, "structure": {"method": "A learned potential's quench, last relaxed in r²SCAN+rVV10 by our DFT code.", "cubic_cell_side_angstrom": 11.17, "positions_angstrom": {"Al": [[6.17, 5.41, 8.82], [0.22, 3.54, 3.49], [4.62, 3.29, 10.31], [5.71, 0.01, 10.08], [9.79, 10.61, 1.47], [10.91, 8.7, 5.33], [6.73, 10.85, 6.77], [4.7, 7.92, 9.93], [11.13, 6.55, 3.15], [0.73, 8.41, 0.9], [7.76, 3.59, 7.0], [9.17, 11.09, 4.41], [3.74, 6.66, 7.3], [3.03, 4.29, 7.51], [9.16, 6.01, 8.34], [0.61, 0.41, 6.1], [8.77, 8.65, 7.31], [2.72, 2.38, 5.09]], "Hf": [[8.12, 7.81, 2.55], [1.8, 1.78, 8.8], [2.73, 6.93, 4.63], [6.34, 7.85, 5.14], [10.92, 3.82, 6.47], [8.39, 4.75, 3.64], [11.17, 2.37, 0.68], [9.96, 5.1, 0.39], [4.87, 1.73, 7.73]], "La": [[1.66, 10.23, 3.46], [3.48, 9.8, 6.68], [0.81, 7.23, 8.47], [4.43, 8.64, 1.93], [7.66, 8.78, 10.44], [7.77, 1.99, 1.22], [9.02, 1.15, 8.94], [2.35, 5.7, 1.1], [5.05, 4.52, 4.73], [5.75, 0.12, 3.88], [3.49, 1.77, 1.59], [5.98, 5.53, 1.1]], "O": [[10.52, 0.82, 5.02], [4.06, 7.04, 0.15], [1.52, 1.68, 10.74], [0.66, 4.27, 0.33], [5.26, 0.81, 6.04], [1.04, 5.18, 3.2], [7.36, 4.08, 5.36], [11.05, 6.85, 1.38], [4.07, 8.11, 8.35], [6.9, 6.33, 3.71], [5.79, 9.51, 6.08], [3.95, 3.92, 0.63], [3.62, 10.81, 2.42], [4.9, 5.2, 7.64], [2.14, 8.11, 1.95], [0.22, 9.95, 1.62], [8.74, 7.68, 8.75], [3.83, 2.65, 3.75], [7.88, 7.64, 6.22], [3.77, 2.96, 6.42], [10.44, 8.42, 6.95], [4.71, 6.9, 5.71], [0.28, 0.87, 7.82], [7.69, 0.18, 5.31], [8.37, 5.92, 1.37], [10.04, 4.05, 4.67], [0.73, 7.65, 4.29], [1.14, 3.14, 5.02], [2.26, 0.74, 5.41], [3.94, 6.12, 3.08], [9.93, 3.67, 2.22], [6.69, 9.01, 3.48], [7.42, 0.17, 10.51], [10.1, 5.84, 9.79], [9.96, 0.72, 0.25], [1.04, 8.27, 10.4], [3.58, 3.14, 8.9], [2.36, 7.68, 6.53], [0.99, 2.21, 2.42], [0.98, 9.89, 5.75], [5.82, 1.22, 1.95], [9.42, 3.21, 10.82], [8.86, 0.35, 2.69], [3.49, 8.84, 4.3], [6.95, 3.82, 2.56], [2.58, 5.77, 8.43], [1.36, 3.43, 7.7], [9.37, 2.9, 7.31], [8.94, 9.09, 1.2], [8.21, 10.28, 7.74], [5.22, 9.54, 10.61], [6.8, 2.39, 7.85], [7.72, 5.05, 8.05], [5.76, 11.09, 8.32], [10.43, 5.59, 7.17], [9.46, 6.56, 3.61], [6.19, 6.95, 9.68], [6.05, 4.26, 10.17], [2.89, 5.26, 5.84], [6.61, 7.79, 1.19], [3.16, 0.56, 8.16], [4.91, 1.54, 10.39], [9.69, 9.38, 4.25]]}}, "density": {"method": "The volume that VASP's r²SCAN+rVV10 gave after the learned potential's quench.", "known_error": "It was 4% from the measured density (root mean square) in 45 oxide glasses and dense films.", "g_per_cm3": 5.68}, "thermal_conductivity": {"method": "Calculated by the harmonic theory of Allen and Feldman, in r²SCAN+rVV10 without spin, by our plane-wave PAW DFT code. That relaxed the cell's atoms again at its volume, to 0.003 eV/Å, and found its force constants by perturbation theory, at 500 eV and Γ. They were interpolated to 4×4×4 wavevectors, with the long-ranged forces of the Born charges. A mode's diffusivity sums its couplings to the others by the heat flux, and we gave that sum's delta function a Gaussian's standard deviation of 1.1 meV, which is four spacings of the lower half of the modes. The modes have Bose–Einstein statistics, and the structure is frozen at every temperature. Anharmonicity, the long free paths of sound waves, any electrons' heat and a film's interfaces are left out.", "known_error": "It usually reads low, and it failed its check on films. For about 55 bulk oxide glasses at room temperature, it gave a median 0.8 of the measured value, and 0.65 to 1.1 for eight in ten. About a quarter of those were measured as diffusivities, which we multiplied by our own heat capacities. For 19 oxide and nitride films the median was 0.8 too, but that range was 0.5 to 1.6, and it predicted the changes between one laboratory's films no better than assuming none. In–Zn and In–Ga–Zn oxides read 0.45 to 0.75, and no oxide of Hf or Zr could be checked. Other temperatures are nearly unchecked, and the cold values can be much lower still, as Si₃N₄'s was at 100 K.", "at_300_k_w_per_m_k": 0.778, "along_x_y_and_z_at_300_k_w_per_m_k": [0.757, 0.835, 0.742], "by_temperature_w_per_m_k": {"100 K": 0.384, "150 K": 0.532, "200 K": 0.642, "250 K": 0.721, "300 K": 0.778, "400 K": 0.851, "500 K": 0.892, "600 K": 0.917}}, "dielectric_response": {"method": "Perturbation theory in r²SCAN+rVV10 by our DFT code, on a shifted 2×2×2 mesh, with the ions' part from the harmonic modes at Γ. One soft mode can dominate that part in a cell.", "known_error": "These weren't themselves checked against measurements. In 356 oxide cells both constants were a median 2% above those of a method in VASP, whose static constant erred by about 25% against measured oxides. That one was 1.6 to 1.8 times too high for five of nine films with much La or Zr, and only 0.4 to 0.6 of the four highest measured constants, those of Nb₂O₅, SrTa₂O₆, LaLuO₃ and a bismuth borate.", "electronic_dielectric_constant": 3.55, "static_dielectric_constant": 16.3, "mean_born_charges_e": {"Al": 2.78, "Hf": 4.53, "La": 4.04, "O": -2.21}}, "run_times": ["r²SCAN+rVV10 relaxation, perturbation theory with a field and Allen–Feldman sums in our DFT code (102 atoms): 676 s on 16 vCPUs (AMD EPYC)."]}